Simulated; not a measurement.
{"formula": "Ga2Se3", "space_group": "C2/m", "property": "infrared spectrum", "method": {"name": "r²SCAN+rVV10, from the harmonic vibrations at Γ and the Born charges, with the response to a field in r²SCAN", "program": "dft", "known_error": "In our tests of r²SCAN on 200 measured infrared and Raman lines of 41 crystals, half of the frequencies were within 1.6% and nine in ten within 7%, soft ones worst, but no intensity was compared with a measurement."}, "notes": ["By symmetry, the optical modes are 10Ag + 5Bg, seen in Raman spectra alone; and 4Au + 8Bu, seen in infrared spectra alone.", "The lines are at their harmonic, transverse frequencies. Stability away from Γ wasn't calculated. Only some are described one by one, mostly the strongest. Intensities are areas, averaged over directions and for a mole of the formula as it's written. A relative one has the largest as 100, and is null where symmetry forbids the line. Brackets give the direction of the field that is absorbed. Only the main shares of the kinetic energy are given. A line with no motion named may still stretch bonds.", "The remaining notes are on the crystal's structure and ground state.", "The gap in r²SCAN+rVV10 is typically 20 to 30% too narrow, by our tests."], "caution": "The crystal's structure or ground state is in some doubt; see the notes after the results.", "structure": {"cell": {"a": 13.476, "b": 3.69, "c": 10.163, "beta": 97.5}, "sites": [["Ga", "4i", 0.1668, 0, 0.414], ["Ga", "4i", 0.3253, 0, 0.9329], ["Se", "4i", 0.1393, 0, 0.9119], ["Se", "4i", 0.3479, 0, 0.4128], ["Se", "4i", 0.4089, 0, 0.7447]], "relaxed_in": "r²SCAN+rVV10", "starting_structure": "a calculated one from the Open Quantum Materials Database"}, "values": {"infrared_active_lines": 12, "strongest_line_cm-1": 159, "its_intensity_km_per_mol": 372, "total_intensity_km_per_mol": 980, "highest_polar_longitudinal_frequency_cm-1": 304, "lines": [{"frequency_cm-1": 32, "symmetry": "Au (∥ b)", "relative_intensity": 0, "raman_active": false, "kinetic_energy": "Se 62%, Ga 38%"}, {"frequency_cm-1": 96, "symmetry": "Au (∥ b)", "relative_intensity": 4, "raman_active": false, "kinetic_energy": "Se 85%"}, {"frequency_cm-1": 150, "symmetry": "Bu (⊥ b)", "relative_intensity": 5, "raman_active": false, "kinetic_energy": "Se 94%"}, {"frequency_cm-1": 159, "symmetry": "Au (∥ b)", "relative_intensity": 100, "raman_active": false, "kinetic_energy": "Ga 58%, Se 42%", "motion": "stretches Ga–Se"}, {"frequency_cm-1": 174, "symmetry": "Bu (⊥ b)", "relative_intensity": 20, "raman_active": false, "kinetic_energy": "Se 77%, Ga 23%"}, {"frequency_cm-1": 206, "symmetry": "Bu (⊥ b)", "relative_intensity": 50, "raman_active": false, "kinetic_energy": "Ga 55%, Se 45%", "motion": "stretches Ga–Se"}, {"frequency_cm-1": 214, "symmetry": "Au (∥ b)", "relative_intensity": 39, "raman_active": false, "kinetic_energy": "Ga 52%, Se 48%", "motion": "stretches Ga–Se"}, {"frequency_cm-1": 269, "symmetry": "Bu (⊥ b)", "relative_intensity": 20, "raman_active": false, "kinetic_energy": "Ga 57%, Se 43%", "motion": "stretches Ga–Se"}, {"frequency_cm-1": 292, "symmetry": "Bu (⊥ b)", "relative_intensity": 25, "raman_active": false, "kinetic_energy": "Ga 63%, Se 37%", "motion": "stretches Ga–Se"}, {"frequency_cm-1": 311, "symmetry": "Ag", "relative_intensity": null, "raman_active": true, "kinetic_energy": "Ga 66%, Se 34%", "motion": "stretches Ga–Se"}], "all_absorbing_lines_cm-1": [32, 46, 91, 96, 150, 159, 174, 206, 214, 252, 269, 292], "their_relative_intensities": [0, 0, 0, 4, 5, 100, 20, 50, 39, 0, 20, 25]}, "ground_state": {"method": "r²SCAN+rVV10", "program": "dft", "energy_above_hull_meV_per_atom": 91, "magnetic_order": "none"}, "notes_on_the_results": {"notes": ["The Born charges, as means over directions and each element's atoms, are 2.47 for Ga and −1.65 for Se.", "The remaining notes are on the crystal's structure and ground state.", "The crystal lies 91 meV per atom above another structure of this formula, a measured one (COD 2020137) in space group Cc."]}, "run_times": {"this_property": ["r²SCAN+rVV10 finite-difference Γ-point phonons with their ground state (10 atoms, 81 k-points): 8.9 min on 16 vCPUs (AMD EPYC).", "r²SCAN DFPT permittivity and Born charges with their ground state (10 atoms, 81 k-points, 864-point k-mesh for the field's response in a reduced basis): 12 min on 16 vCPUs (Intel Xeon).", "Together these used 5.5 vCPU-hours."]}}